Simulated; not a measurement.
{"formula": "Au2O3", "space_group": "Fdd2", "property": "spin–orbit splittings at the band edges", "method": {"name": "r²SCAN with spin–orbit coupling", "program": "dft", "known_error": "In our tests on 11 semiconductors with no atom heavier than tellurium, r²SCAN's split-off energies were typically 5% under the measured ones (in Carrier and Wei, arXiv:cond-mat/0403409), while its gaps are usually too narrow, and its spin splittings have had only one test against measurement (Sakano et al., arXiv:1205.3005)."}, "notes": ["The bands, and so the gap, were made self-consistent with spin–orbit coupling, with no atom moved.", "Coordinates of k are in the reciprocal axes of the conventional cell.", "The remaining notes are on the crystal's structure and ground state.", "In our tests on compounds of Rh, Ir, Pd, Pt or Au with oxygen or a halogen, the gap in r²SCAN was typically 30 to 50% narrower than HSE06's, which may itself be too wide."], "values": {"r²SCAN_gap_without_the_coupling_eV": 1.3, "r²SCAN_gap_with_the_coupling_eV": 1.27, "valence_top_at": "near k = (0.01, 0.14, 0.39)", "conduction_bottom_at": "near k = (1, 0.64, 0.27)", "valence_spin_splitting_meV": 30, "conduction_spin_splitting_meV": 85}, "structure": {"cell": {"a": 10.534, "b": 12.867, "c": 3.911}, "sites": [["Au", "16b", 0.1167, 0.2045, 0], ["O", "8a", 0, 0, 0.0648], ["O", "16b", 0.0187, 0.3321, 0.1348]], "relaxed_in": "r²SCAN", "starting_structure": "a measured one from the Crystallography Open Database"}, "ground_state": {"method": "r²SCAN", "program": "dft", "energy_above_hull_meV_per_atom": 0, "magnetic_order": "none"}, "notes_on_the_results": {"notes": ["Without the coupling, neither edge is a threefold level that lies clear of the other bands, so no split-off energy is given.", "Spins at the valence edge: the band's two branches lie 30 meV apart, with their spins roughly along [1 0 0]. The edge is a valley away from the k-points at which time reversal makes them meet, so it has no Rashba coefficient. Of such points the band comes nearest to the edge at Γ, 59 meV lower, near which its branches part by 2αk, with α of 0.51 eV Å along [1 0 0] and next to nothing across it.", "Spins at the conduction edge: the band's two branches lie 85 meV apart, with their spins along [1 0 0]. The edge is a valley away from the k-points at which time reversal makes them meet, so it has no Rashba coefficient. Of such points the band comes nearest to the edge at Γ, 326 meV higher, near which its branches part by 2αk, with α of 0.66 eV Å along [1 0 0], 0.33 along [0 1 0], and next to nothing at right angles to both."]}, "run_times": {"this_property": ["r²SCAN+SOC single point with band energies (10 atoms, 81 k-points, with a search for the band edges): 61 s on 16 vCPUs (AMD EPYC)."]}}